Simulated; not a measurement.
{"formula": "ScFe4Si2", "space_group": "Pnnm", "property": "relaxed structure and formation energy", "method": {"name": "r²SCAN", "program": "dft", "known_error": "On magnetic metals in our tests, it missed measured formation enthalpies by 0.08 eV per atom and volumes by 2% on average."}, "notes": ["A learned potential took the relaxation's first steps, and DFT finished it. No distortion of lower symmetry was looked for, except any that an order of spins or orbitals brings, so the crystal may be unstable against one.", "The hull is built from a list of measured and predicted phases of these elements, in the same method. Most of those were relaxed by a learned potential and then loosely by DFT, which in a few left the potential's cell as it was.", "In our tests the cohesive energies of 22 transition metals missed by 0.4 eV per atom on average, and a compound carries its elements' errors in proportion.", "The states at the Fermi level are averaged over about 0.1 eV.", "A label such as Fe1 counts that element's sites, in the structure's order.", "The formation energy is relative to hcp Sc (ferromagnetic in r²SCAN, unlike the real metal; the moments lower it by about 40 meV per atom), ferromagnetic bcc Fe and diamond Si.", "r²SCAN puts the magnetic metals Cr, Fe and Co too low in energy beside many of their compounds, so one that has been made can seem unstable, most of all where that element is among its competing phases. In our tests, the formation energies of CoSb, Co₂P, Zr₂Co, HfCo₂, FeGe, FeSi and Cr₃Si lay about 0.1 to 0.2 eV per atom above measured ones, but those of Pt's alloys with Cr or Fe (CrPt₃, FePt, FePt₃ and Fe₃Pt) lay about as far below.", "r²SCAN can give a metal moments that are too large, or that the real one lacks, and can choose the wrong order."], "values": {"formation_energy_eV_per_atom": -0.386, "energy_above_hull_meV_per_atom": 20, "cohesive_energy_eV_per_atom": 4.96, "band_gap_eV": 0.0, "states_at_fermi_level_per_eV_per_atom": 0.49, "unenhanced_sommerfeld_coefficient_mJ_per_K2_per_mol_of_atoms": 1.16, "density_g_per_cm3": 5.84, "volume_Å3_per_atom": 13.18, "magnetic_order": "antiferromagnetic", "kind_of_order_is_decided_in_this_method": true, "net_moment_μB_per_formula_unit": 0.0, "dimensions_of_bonding": 3, "is_polar": false, "nearest_neighbours_Å": {"Fe–Si": 2.31, "Sc–Si": 2.8}, "neighbours": {"Sc": "6 Si (2 at 2.80 and 4 at 2.86 Å) and 12 Fe at 2.95 to 3.26 Å", "Fe1": "4 Si (1 at 2.38, 2 at 2.47 and 1 at 2.75 Å), 6 Fe at 2.46 to 2.78 Å and 3 Sc (1 at 3.01 and 2 at 3.09 Å)", "Fe2": "3 Si (1 at 2.31 and 2 at 2.32 Å), 6 Fe (4 at 2.43 to 2.47 and 2 at 2.78 Å) and 3 Sc (1 at 2.95 and 2 at 3.26 Å)", "Si": "7 Fe at 2.31 to 2.75 Å and 3 Sc (1 at 2.80 and 2 at 2.86 Å)"}, "shortest_distances_of_other_pairs_Å": {"Si–Si": 3.85, "Sc–Sc": 3.9}, "lowest_mixture_of_other_formulas": [{"formula": "ScFe2Si2", "space_group": "Pbcm", "share_of_atoms": 0.556, "formation_energy_eV_per_atom": -0.567, "structure_is_from": "the Materials Project"}, {"formula": "Fe10Si", "space_group": "C2/m", "share_of_atoms": 0.349, "formation_energy_eV_per_atom": -0.097, "structure_is_by_analogy": true}, {"formula": "ScFeSi", "space_group": "Pnma", "share_of_atoms": 0.095, "formation_energy_eV_per_atom": -0.607, "structure_is_from": "the Materials Project"}], "energy_above_that_mixture_meV_per_atom": 20}, "structure": {"cell": {"a": 6.451, "b": 7.337, "c": 3.899}, "sites": [["Sc", "2a", 0, 0, 0], ["Fe", "4g", 0.1512, 0.3887, 0], ["Fe", "4g", 0.423, 0.151, 0], ["Si", "4g", 0.2641, 0.6971, 0]], "relaxed_in": "r²SCAN", "before_relaxation": {"source": "a calculated one from the Materials Project", "space_group": "P4_2/mnm", "cell": {"a": 6.882, "c": 3.767}, "sites": [["Sc", "2a", 0, 0, 0], ["Fe", "8i", 0.1479, 0.5904, 0], ["Si", "4f", 0.2827, 0.2827, 0]]}}, "notes_on_the_results": {"notes": ["The crystal's relaxation began in space group P4_2/mnm with 14 atoms in the primitive cell, and didn't keep that symmetry.", "No other structure of this formula was found to lie lower."]}, "run_times": {"relaxation_and_ground_state": ["r²SCAN single point, 7 runs (14 atoms): from 13 s (224 k-points, light settings) to 51 s (256 k-points, spin-polarised, light settings) on 4 vCPUs (AMD EPYC), summing to 4.2 min.", "r²SCAN single point, 35 runs (spin-polarised): from 13 s to 59 s (both of those: 14 atoms, 224 k-points, light settings) on 16 vCPUs (AMD EPYC), summing to 18 min.", "r²SCAN relaxation, 10 runs (spin-polarised): from 47 s (14 atoms, 216 k-points, 3 steps) to 5.3 min (14 atoms, 192 k-points, 11 steps) on 16 vCPUs (AMD EPYC), summing to 27 min.", "r²SCAN single point with band energies (14 atoms, 480 k-points, bands at 220 k-points, spin-polarised): 1.9 min on 16 vCPUs (AMD EPYC).", "Together these used 13 vCPU-hours."]}}